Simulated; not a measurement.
{"formula": "MgCdTe2", "space_group": "I-42d", "property": "band gap", "method": {"name": "HSE06, without phonons or spin–orbit coupling, but for the values that name the coupling", "program": "dft", "known_error": "In our tests on 150 semiconductors to which it gave 1 to 4 eV, HSE06 missed the measured gap by 0.3 eV on average, and was up to about 1 eV too narrow in ionic ones."}, "notes": ["The change that spin–orbit coupling makes to the gap is from HSE06 made self-consistent with it.", "In our tests on 16 gaps under 4 eV, HSE06 with the coupling was 0.2 eV narrower than measured on average, and it can be 1 eV narrower in an ionic crystal."], "values": {"band_gap_eV": 2.45, "gap_type": "direct", "valence_top_at": "Γ", "conduction_bottom_at": "Γ", "least_direct_gap_eV": 2.45, "band_gap_with_spin_orbit_eV": 2.16, "least_direct_gap_with_spin_orbit_eV": 2.16}, "structure": {"cell": {"a": 6.471, "c": 12.977}, "sites": [["Mg", "4a", 0, 0, 0], ["Cd", "4b", 0, 0, 0.5], ["Te", "8d", 0.2441, 0.25, 0.125]], "relaxed_in": "r²SCAN+rVV10", "starting_structure": "a calculated one from the Materials Project"}, "ground_state": {"method": "r²SCAN+rVV10", "program": "dft", "energy_above_hull_meV_per_atom": 3, "band_gap_eV": 2.12, "band_gap_with_spin_orbit_eV": 1.86, "magnetic_order": "none"}, "run_times": {"this_property": ["HSE06 single point, 2 runs (8 atoms): 8 s (16 k-points) and 13 s (32 k-points) on 16 vCPUs (AMD EPYC).", "HSE06+SOC single point (8 atoms, 16 k-points): 40 s on 16 vCPUs (AMD EPYC).", "Together these used 16 vCPU-minutes."]}}